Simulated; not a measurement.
{"material": "amorphous SiO₂/largely crystalline HfO₂ with an oxide layer of 75% Nb and 25% La", "family": "dipole layers between amorphous silica and largely crystalline hafnia", "design": {"dopant": "Nb", "codopant": "La", "share": 25}, "added_cations_1e14_per_cm2": {"La": 1.81, "Nb": 5.44}, "method": "Learned potentials made this structure. NEP89 quenched the two films, and PET-MAD relaxed them, and then, with every mass set to 25 u, melted the middle of the stack at 5000 K, held it at 3200 K for 4.5 ps, cooled it to 1400 K in 9 ps and then to 100 K, and relaxed it. r²SCAN at 500 eV (PAW, Γ point, dipole correction) then relaxed it for up to 12 steps, towards 0.12 eV/Å. Atoms tagged 0 stayed where the potentials put them, and those tagged 2 moved as one body. The undoped stacks' and crystalline oxides' values were calculated beforehand in the DFT code, with the same PAW files. A threshold shift is the vacuum step of a blank, which is the same stack with a layer of HfO₂, less this stack's.", "check_against_measurements": "This method missed its check: for six elements, differences between mean shifts were 0.32 V off, where 0.25 was allowed and predicting no change gives 0.44. That supports a large change's direction, and not its size. The other quantities are unchecked. No measured shift was compared for Nb.", "limits": "There is no silicon channel, gate metal or fixed charge, and the layer was put at the interface by hand. The potentials have no explicit long-range electrostatics. PET-MAD's energies favour large dipoles more than r²SCAN's do, so it probably exaggerates differences between layers. The slab's free faces can set its gap. The melt's height is fixed by an assumed volume for each oxide, which the added thickness mostly repeats.", "note": "This is one small glass. Its step scatters from glass to glass by 0.6 to 1.2 V, depending on the layer, so only the mean of many is a prediction. A state's shares are as the DFT code divides it among the atoms, and another division would give other shares.", "zero_of_the_shifts": "The blank only adds HfO₂ to HfO₂, which should shift nothing, yet its vacuum step lies 0.26 ± 0.05 V from that of the stack with no layer, for an unknown cause. So the zero of these shifts is unsure by about that much, and those from the blank were mostly more negative than the measured ones. This layer's mean shift is negative from the blank and positive from the stack with no layer, so the calculation doesn't show which way it moves a threshold.", "threshold_shift_of_all_cells_V": {"mean": -0.256, "standard_error": 0.071, "cells": 127, "mean_from_the_stack_with_no_layer": 0.009}, "r2SCAN": {"vacuum_step_hafnia_less_silica_eV": 0.84, "slab_gap_eV": 2.588, "highest_filled_state_shares": {"O": 0.96, "Si": 0.0, "Hf": 0.04, "Nb": 0.0, "La": 0.0}, "lowest_empty_state_shares": {"O": 0.31, "Si": 0.01, "Hf": 0.02, "Nb": 0.64, "La": 0.02}, "threshold_shift_V": -2.428, "largest_force_left_eV_per_angstrom": 0.117, "dopants": {"La": {"effective_coordination_number": 5.58, "oxygen_bond_angstrom": 2.418, "share_of_its_oxygens_on_Si": 0.58, "share_of_its_oxygens_on_Hf": 0.17}, "Nb": {"effective_coordination_number": 4.31, "oxygen_bond_angstrom": 1.892, "share_of_its_oxygens_on_Si": 0.17, "share_of_its_oxygens_on_Hf": 0.57}}, "Si_O_Si_bridges": 43, "oxygens_on_one_Si": 10, "O_O_bonds": 0}, "structure_from_the_learned_potentials": {"cell_angstrom": [10.5, 10.5, 30.0], "elements": "O Si O O Si O O O O O O O Si Si O O Si Si O O Si O O O O O O Si Si O Si Si O Si Si Si O Si O O O Si Si O O O O O Si Si O O Si Si O O O O O O Si O O O O Si O O O O Si O O O O Hf O O Hf O O O O O O O Hf O O O O O O Hf O O O O Hf O O O Hf Hf O O Hf Hf O O O O O O O O Hf O Hf O Hf Hf O Hf O Hf O Hf O Hf Hf O Hf O O Hf O Hf Hf O O Hf O Hf Nb Nb La O Nb O O O O Nb Nb O O O O O O O O O O O Nb O La O", "tags": "11101010001001110000010010011111101100010101111100010010000101001011001012222211221111222121212211221211112221111112122212222121211121212221121111111111111111111111111111", "positions_angstrom": [[2.835, 5.436, 10.434], [3.137, 6.713, 11.384], [0.194, 1.288, 9.89], [10.174, 3.996, 5.415], [5.058, 3.741, 12.28], [6.128, 1.006, 5.893], [6.313, 4.794, 12.393], [4.032, 7.667, 8.516], [0.287, 7.834, 7.731], [8.171, 8.088, 8.081], [5.814, 1.166, 10.532], [9.475, 1.37, 5.806], [5.433, 10.312, 6.787], [3.346, 4.064, 9.762], [9.683, 9.167, 10.056], [9.093, 0.484, 11.804], [9.619, 8.668, 8.481], [2.504, 10.096, 7.049], [2.319, 4.42, 5.794], [2.261, 8.677, 6.247], [0.765, 8.012, 6.186], [6.991, 7.067, 10.168], [1.303, 0.606, 6.676], [10.314, 9.224, 5.576], [9.046, 9.164, 13.694], [5.412, 8.695, 6.47], [7.575, 3.194, 5.717], [0.005, 2.789, 13.549], [5.213, 10.412, 11.423], [4.658, 3.659, 10.67], [6.249, 7.577, 11.506], [9.396, 0.37, 10.217], [10.288, 4.006, 9.938], [4.936, 7.294, 7.212], [2.886, 3.524, 14.408], [0.683, 2.735, 10.435], [6.409, 2.52, 8.019], [6.594, 1.3, 9.08], [6.242, 6.45, 7.659], [2.216, 2.917, 9.968], [8.523, 5.543, 8.639], [9.882, 10.414, 13.096], [10.264, 0.127, 6.46], [8.138, 1.064, 9.485], [0.518, 2.743, 12.02], [4.302, 9.605, 10.383], [7.08, 7.205, 12.859], [6.352, 9.22, 11.737], [9.132, 2.937, 6.124], [0.816, 5.0, 6.047], [6.099, 10.469, 8.27], [2.362, 7.906, 10.491], [6.217, 2.586, 6.394], [9.75, 4.507, 8.513], [2.329, 6.773, 12.73], [9.269, 3.171, 7.728], [0.504, 5.069, 7.645], [4.152, 6.164, 6.336], [0.719, 6.55, 5.483], [4.726, 7.041, 11.48], [3.755, 4.588, 6.566], [3.314, 4.307, 15.728], [2.544, 9.824, 8.641], [3.454, 4.271, 8.13], [0.81, 9.729, 12.684], [7.463, 6.754, 8.652], [3.362, 1.957, 14.588], [8.737, 0.671, 16.391], [3.888, 0.28, 6.646], [4.923, 3.544, 6.068], [3.322, 8.742, 9.498], [9.679, 10.195, 7.923], [6.786, 0.03, 14.156], [2.748, 2.366, 22.565], [0.022, 2.358, 22.76], [4.152, 7.607, 23.055], [2.78, 0.609, 24.516], [8.031, 0.61, 24.516], [2.478, 4.485, 17.531], [0.397, 9.413, 15.948], [0.016, 5.854, 22.764], [8.025, 4.108, 24.53], [9.653, 9.583, 18.614], [6.226, 5.661, 20.236], [9.182, 2.138, 18.528], [0.874, 2.487, 20.122], [9.398, 4.105, 23.055], [2.776, 4.106, 24.525], [0.341, 0.603, 24.575], [3.882, 5.822, 18.869], [2.739, 5.852, 22.568], [4.425, 10.421, 15.927], [7.989, 5.852, 22.57], [8.212, 5.914, 20.393], [7.998, 2.368, 22.569], [0.022, 9.352, 22.756], [1.839, 0.213, 19.453], [1.645, 7.831, 20.266], [1.489, 2.357, 24.147], [8.028, 7.605, 24.52], [7.569, 7.468, 18.897], [5.587, 7.612, 24.585], [2.972, 9.313, 20.332], [8.045, 9.222, 20.254], [7.806, 5.792, 15.08], [3.59, 3.036, 18.591], [4.152, 4.109, 23.055], [6.74, 2.36, 24.152], [5.268, 9.357, 22.763], [3.889, 4.028, 20.909], [6.15, 8.944, 20.383], [1.387, 4.976, 19.428], [8.791, 5.241, 18.454], [9.334, 4.33, 20.851], [2.708, 8.339, 15.675], [0.337, 7.606, 24.58], [2.87, 2.269, 20.385], [5.592, 0.609, 24.577], [9.404, 7.603, 23.052], [5.584, 4.108, 24.584], [5.472, 7.442, 19.302], [4.157, 0.61, 23.051], [2.776, 7.605, 24.522], [6.736, 5.858, 24.155], [5.273, 2.361, 22.762], [5.289, 4.201, 19.131], [5.265, 5.86, 22.769], [10.448, 0.803, 19.471], [2.746, 9.356, 22.567], [2.58, 6.119, 20.481], [7.593, 6.351, 17.087], [3.948, 8.839, 18.475], [1.488, 9.353, 24.147], [6.275, 4.948, 17.582], [7.998, 9.356, 22.568], [10.225, 3.917, 18.996], [0.334, 4.104, 24.581], [9.408, 0.605, 23.05], [6.738, 9.357, 24.149], [6.468, 2.566, 19.137], [6.354, 2.026, 16.291], [1.484, 5.852, 24.151], [4.093, 7.547, 20.912], [5.408, 1.374, 14.667], [9.198, 9.479, 16.778], [7.956, 5.071, 13.368], [2.457, 10.301, 14.209], [3.66, 4.105, 13.068], [0.792, 7.389, 16.019], [9.106, 7.624, 20.94], [9.639, 7.322, 16.909], [10.377, 1.2, 14.012], [5.718, 2.525, 13.104], [7.379, 1.596, 17.84], [7.032, 8.725, 14.197], [3.907, 0.637, 20.919], [1.787, 6.309, 17.074], [0.326, 6.69, 14.444], [9.059, 3.505, 13.731], [5.345, 8.266, 14.784], [9.235, 0.345, 20.894], [7.678, 8.492, 15.989], [4.398, 0.188, 12.791], [0.825, 3.517, 17.354], [9.141, 5.748, 12.212], [1.25, 3.49, 14.3], [4.329, 8.672, 16.54], [5.655, 7.432, 17.199], [0.218, 7.441, 12.253], [7.223, 10.41, 18.463]]}, "structure_after_r2SCAN": {"cell_angstrom": [10.5, 10.5, 30.0], "elements": "O Si O O Si O O O O O O O Si Si O O Si Si O O Si O O O O O O Si Si O Si Si O Si Si Si O Si O O O Si Si O O O O O Si Si O O Si Si O O O O O O Si O O O O Si O O O O Si O O O O Hf O O Hf O O O O O O O Hf O O O O O O Hf O O O O Hf O O O Hf Hf O O Hf Hf O O O O O O O O Hf O Hf O Hf Hf O Hf O Hf O Hf O Hf Hf O Hf O O Hf O Hf Hf O O Hf O Hf Nb Nb La O Nb O O O O Nb Nb O O O O O O O O O O O Nb O La O", "tags": "11101010001001110000010010011111101100010101111100010010000101001011001012222211221111222121212211221211112221111112122212222121211121212221121111111111111111111111111111", "positions_angstrom": [[2.884, 5.432, 10.41], [3.185, 6.684, 11.385], [0.228, 1.306, 9.803], [10.174, 3.996, 5.415], [5.206, 3.809, 12.179], [6.128, 1.006, 5.893], [6.473, 4.848, 12.258], [4.032, 7.667, 8.516], [0.287, 7.834, 7.731], [8.171, 8.088, 8.081], [5.806, 1.18, 10.512], [9.475, 1.37, 5.806], [5.433, 10.312, 6.787], [3.399, 4.065, 9.752], [9.704, 9.189, 10.048], [9.185, 0.577, 11.766], [9.619, 8.668, 8.481], [2.504, 10.096, 7.049], [2.319, 4.42, 5.794], [2.261, 8.677, 6.247], [0.765, 8.012, 6.186], [6.99, 7.096, 10.145], [1.303, 0.606, 6.676], [10.314, 9.224, 5.576], [9.18, 9.246, 13.611], [5.412, 8.695, 6.47], [7.575, 3.194, 5.717], [0.124, 2.894, 13.49], [5.205, 10.442, 11.422], [4.766, 3.696, 10.578], [6.274, 7.608, 11.494], [9.431, 0.402, 10.18], [10.327, 3.999, 9.914], [4.936, 7.294, 7.212], [3.035, 3.713, 14.311], [0.745, 2.732, 10.386], [6.409, 2.52, 8.019], [6.594, 1.3, 9.08], [6.242, 6.45, 7.659], [2.286, 2.9, 9.945], [8.523, 5.543, 8.639], [10.0, 10.526, 13.052], [10.264, 0.127, 6.46], [8.141, 1.06, 9.468], [0.607, 2.738, 11.964], [4.285, 9.629, 10.389], [7.17, 7.26, 12.801], [6.35, 9.252, 11.713], [9.132, 2.937, 6.124], [0.816, 5.0, 6.047], [6.099, 10.469, 8.27], [2.389, 7.884, 10.5], [6.217, 2.586, 6.394], [9.75, 4.507, 8.513], [2.393, 6.715, 12.731], [9.269, 3.171, 7.728], [0.504, 5.069, 7.645], [4.152, 6.164, 6.336], [0.719, 6.55, 5.483], [4.764, 7.05, 11.469], [3.755, 4.588, 6.566], [3.418, 4.599, 15.574], [2.544, 9.824, 8.641], [3.454, 4.271, 8.13], [0.949, 9.884, 12.653], [7.463, 6.754, 8.652], [3.542, 2.173, 14.586], [8.888, 0.829, 16.231], [3.888, 0.28, 6.646], [4.923, 3.544, 6.068], [3.324, 8.744, 9.51], [9.679, 10.195, 7.923], [6.918, 0.138, 14.05], [2.921, 2.528, 22.418], [0.195, 2.52, 22.612], [4.325, 7.77, 22.908], [2.953, 0.772, 24.369], [8.204, 0.772, 24.369], [2.641, 4.679, 17.415], [0.52, 9.579, 15.858], [0.189, 6.017, 22.617], [8.199, 4.271, 24.383], [9.805, 9.74, 18.503], [6.398, 5.799, 20.092], [9.348, 2.297, 18.365], [1.04, 2.643, 19.953], [9.572, 4.267, 22.908], [2.949, 4.269, 24.378], [0.514, 0.765, 24.427], [4.066, 5.97, 18.732], [2.912, 6.014, 22.421], [4.56, 10.537, 15.826], [8.162, 6.015, 22.422], [8.379, 6.069, 20.265], [8.171, 2.531, 22.422], [0.195, 9.515, 22.609], [1.983, 0.346, 19.334], [1.834, 7.978, 20.139], [1.662, 2.52, 24.0], [8.201, 7.768, 24.373], [7.719, 7.611, 18.762], [5.76, 7.775, 24.438], [3.141, 9.472, 20.209], [8.209, 9.378, 20.14], [7.967, 5.944, 14.953], [3.749, 3.207, 18.437], [4.325, 4.271, 22.907], [6.913, 2.523, 24.005], [5.441, 9.519, 22.616], [4.065, 4.183, 20.762], [6.307, 9.122, 20.21], [1.557, 5.125, 19.306], [8.968, 5.401, 18.302], [9.509, 4.492, 20.7], [2.813, 8.513, 15.539], [0.51, 7.768, 24.433], [3.032, 2.434, 20.249], [5.765, 0.771, 24.43], [9.577, 7.766, 22.905], [5.758, 4.271, 24.436], [5.638, 7.585, 19.169], [4.33, 0.773, 22.904], [2.949, 7.768, 24.375], [6.909, 6.02, 24.008], [5.446, 2.524, 22.615], [5.458, 4.34, 19.0], [5.438, 6.023, 22.622], [10.607, 0.966, 19.335], [2.919, 9.518, 22.42], [2.761, 6.272, 20.348], [7.751, 6.487, 16.971], [4.091, 8.985, 18.332], [1.661, 9.515, 24.0], [6.451, 5.072, 17.445], [8.171, 9.518, 22.42], [10.393, 4.082, 18.852], [0.507, 4.267, 24.434], [9.582, 0.767, 22.902], [6.911, 9.52, 24.002], [6.635, 2.687, 19.023], [6.508, 2.184, 16.166], [1.657, 6.015, 24.004], [4.274, 7.701, 20.769], [5.55, 1.476, 14.597], [9.298, 9.645, 16.691], [8.093, 5.196, 13.26], [2.468, 10.573, 14.306], [3.817, 4.224, 12.95], [0.929, 7.556, 15.97], [9.267, 7.783, 20.79], [9.77, 7.512, 16.84], [10.465, 1.317, 13.985], [5.841, 2.586, 12.993], [7.546, 1.754, 17.709], [7.142, 8.829, 14.114], [4.07, 0.807, 20.766], [1.966, 6.545, 17.055], [0.438, 6.784, 14.436], [9.201, 3.645, 13.659], [5.454, 8.375, 14.656], [9.407, 0.516, 20.757], [7.787, 8.635, 15.895], [4.427, 0.276, 12.785], [0.992, 3.717, 17.187], [9.261, 5.883, 12.091], [1.401, 3.598, 14.174], [4.448, 8.775, 16.429], [5.789, 7.564, 17.066], [0.346, 7.562, 12.277], [7.401, 10.543, 18.271]]}, "run_times": ["melt and quench of 2 cells with the learned potential PET-MAD, 64 runs (170 atoms): 2,543 to 5,488 s each on 4 vCPUs (AMD EPYC, Intel Xeon).", "r²SCAN relaxation, 128 runs (170 atoms): 110 to 845 s each on 16 vCPUs (AMD EPYC, Intel Xeon).", "HSE06 single point, 4 runs (170 atoms): 463 to 545 s each on 16 vCPUs (AMD EPYC)."]}